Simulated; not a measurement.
{"formula": "YCr(BO3)2", "space_group": "R-3", "property": "orbital make-up of the electronic states", "method": {"name": "r²SCAN+U (U = 1 eV on Cr), with Löwdin's projections of the states", "program": "our DFT code", "known_error": "In our tests on eleven compounds of Cr to Ni, VASP's U, which acts on other orbitals than our DFT code's, gave the d states 1 to 9 points more of the valence edge, in one made the lowest empty state another band's, and moved the d states' centre up by up to 0.4 eV and the anion's p down by up to 0.6 in the five where those were compared, while another choice of orbitals often changes a share by 10 to 60% of itself."}, "notes": ["Our DFT code projects the states on free atoms' orbitals, made orthogonal by Löwdin's method, and our own script averages over energy, so counts and shares are approximate.", "A shell's centre is the mean energy of the middle 80% of its filled states, over all its element's atoms, and its marks are the means around their 10% and 90% points. Its count includes its share of the bonds, so a formally empty shell has one too.", "What a shell has below the lowest energy that is counted, as in the 2s bands of N, O and F, is left out, so its count can be short.", "Energies are from the valence-band top, and states are counted down to −12 eV. A shell may have gaps between its marks, so its centre is a mean and needn't be a level. Weight in a distant band can pull a mark far out, and the centre too.", "The U lowers the filled states of the shell that it acts on and raises the empty ones, so these figures depend on its size.", "The shares of the highest filled and the lowest empty state are means over any states that are degenerate with them. Those within 0.3 eV can differ, since a flatter band nearby can outweigh that state.", "The rest of the states lies in shells that aren't named, such as most elements' outer s, or in no orbital, as between the atoms. Most metals' empty p shells aren't projected on, so their neighbours' counts and shares take in part of that weight.", "The d shell of Y is wide enough to take in part of the neighbours' states, so its weight in the filled states can be too high.", "The remaining notes are on the crystal's structure and ground state.", "In our tests on oxides, the gap in r²SCAN with a U missed measured ones by 0.5 eV on average, and was about as often too wide as too narrow.", "r²SCAN+U can choose the wrong magnetic order, or give one to a crystal that really has none."], "caution": "The crystal's structure or ground state is in some doubt; see the notes after the results.", "values": {"filled_shells": {"Y 4d": {"electrons_per_atom": 1.0, "centre_eV": -3.95, "lower_mark_eV": -6.5, "upper_mark_eV": -1.6}, "Cr 3d": {"electrons_per_atom": 4.0, "centre_eV": -2.02, "lower_mark_eV": -5.7, "upper_mark_eV": -0.3}, "B 2p": {"electrons_per_atom": 1.0, "centre_eV": -5.29, "lower_mark_eV": -6.2, "upper_mark_eV": -3.1}, "O 2p": {"electrons_per_atom": 4.9, "centre_eV": -3.59, "lower_mark_eV": -6.5, "upper_mark_eV": -1.3}}, "shares_within_0.3_eV_of_the_valence_band_top_percent": {"Cr 3d": 53, "O 2p": 42, "Y 4d": 1, "B 2p": 1, "the rest": 3}, "shares_within_0.3_eV_of_the_conduction_band_bottom_percent": {"Cr 3d": 62, "O 2p": 15, "Y 4d": 8, "B 2p": 7, "the rest": 9}, "shares_of_the_highest_filled_state_percent": {"Cr 3d": 50, "O 2p": 47, "the rest": 2}, "shares_of_the_lowest_empty_state_percent": {"Cr 3d": 60, "O 2p": 12, "Y 4d": 12, "B 2p": 8, "the rest": 8}, "other_spins_edge_below_the_valence_band_top_eV": 1.01, "other_spins_edge_above_the_conduction_band_bottom_eV": 0.9, "top_and_bottom_have_opposite_spins": false}, "structure": {"cell": {"a": 4.768, "c": 15.529}, "sites": [["Y", "3a", 0, 0, 0], ["Cr", "3b", 0, 0, 0.5], ["B", "6c", 0, 0, 0.2396], ["O", "18f", 0.03, 0.3022, 0.2428]], "relaxed_in": "r²SCAN+U (U = 1 eV on Cr)", "starting_structure": "a calculated one from the Materials Project"}, "ground_state": {"method": "r²SCAN+U", "program": "our DFT code", "energy_above_hull_meV_per_atom": 14, "magnetic_order": "ferromagnetic", "kind_of_order_is_decided_in_this_method": false}, "notes_on_the_results": {"notes": ["The remaining notes are on the crystal's structure and ground state.", "The magnetic order is undecided, since the lowest states are too close to rank with confidence.", "The gap depends on the order: in r²SCAN+U and on the same k-points, another state, with opposed spins and no net moment, has a gap that is 0.28 eV wider."]}, "run_times": {"this_property": ["Our DFT code, r²SCAN+U single point with density of states (10 atoms, 7×7×7 k-mesh, 14×14×14 k-mesh for the density of states, spin-polarised): 28 s on 16 vCPUs (AMD EPYC)."]}}